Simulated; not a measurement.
{"title": "The residual resistivity of Rh (fcc) with Ti on sites of Rh, 5.8 for each 100 of all its sites", "composition, at.%": {"Rh": 94.2, "Ti": 5.8}, "the perfect crystal": "Rh (fcc), Fm-3m (225)", "series": ["The residual resistivity of Rh (fcc) with Ti on sites of Rh", "The residual resistivity of Rh (fcc) with defects, about 6 for each 100 of all the crystal's sites", "The residual resistivity of metals with Ti on sites of the host, about 6 for each 100 of all the crystal's sites"], "method": "The Kubo–Greenwood formula, summed by our own script on the levels and velocities of plane-wave PAW DFT in VASP 6.6.1, in r²SCAN, PBEsol and LDA, all on structures that PBEsol relaxed at 400 eV on 2×2×2 k-points. Each method has one self-consistent run on each cell, on 8 other inequivalent k-points, at 400 eV, with a Gaussian smearing of 0.1 eV and the PBE PAW datasets Ti_pv and Rh. The runs have no spin, and no moments were tried. A periodic cell conducts perfectly by itself, so each one's conductivity, as a mean over directions, was summed with an added scattering rate η of 0.1 to 0.5 eV (a Lorentzian's half width), and fitted to 1/(ρ + aη) + cη. The result is the cells' mean ρ, and the extrapolation is our own. The atoms are at rest, so it leaves out phonons, as well as grain boundaries, surfaces, spin–orbit coupling and localisation beyond the cell.", "structures found by": "Three supercells of different shapes each had 208 Rh sites. In each, 12 random Rh atoms were replaced by Ti. Each cell was shaken and relaxed on the learned potential PET-MAD, and PBEsol then relaxed its atoms and its cell. The disorder is frozen in, and wasn't annealed. We didn't calculate whether the crystal would hold so much, or would hold it in this form, so a real film may instead have other defects, clusters or a second phase.", "our tests": "We compared about 680 of our results with about 3 defects for each 100 sites, in PBEsol, with the dilute limit by another method and program, which they needn't match exactly. In hosts with ample carriers, about 530 defects with no spin gave a median of 0.99 times that limit, with four fifths between 0.78 and 1.22 times, and all between 0.3 and 2.5. Another 70 weak scatterers, whose limit is under 5 µΩ·cm, gave 0.8 to 2.3 times, and 34 that were run with spin 0.2 to 1.9. In semimetals and other hosts with few carriers, 46 gave 0.1 to 3.3 times. That leaves out the cases that we call unresolved and ten whose guests lay in another place, and no larger amount was compared. The functionals share these errors, so their spread is no bound on them.", "lab check": "This method narrowly passed its lab check on crystals. r²SCAN (or PBEsol, for three with moments) was off by a factor of 1.32 on average, where our limit for passing is 1.35, against the measured residual resistivities of 21 crystals with 2 to 26% of vacancies or solutes. It gave 0.6 to 1.3 times the measured value, but 3.5 times for one nitride whose perfect crystal is unstable. It put in the right order all ten pairs that differ only in amount, and whose measured values differ by over 20%. None had interstitials or exchanged atoms, and none was of NiAl, TiN, Ru, Mo, Rh or Ir.", "results": {"r²SCAN": {"the residual resistivity, in µΩ·cm": 16.3, "the same from each cell alone, µΩ·cm": [16.1, 16.7, 15.9], "the same from η of 0.2 to 0.6 eV, µΩ·cm": 16.8, "the same for the perfect crystal, which should give zero, µΩ·cm": 0.3, "states at the Fermi level, per eV and atom": 1.1, "the perfect crystal's states there": 1.1}, "PBEsol": {"the residual resistivity, in µΩ·cm": 16.0, "the same from each cell alone, µΩ·cm": [15.8, 16.0, 16.1], "the same from η of 0.2 to 0.6 eV, µΩ·cm": 16.6, "the same for the perfect crystal, which should give zero, µΩ·cm": 0.3, "states at the Fermi level, per eV and atom": 1.2, "the perfect crystal's states there": 1.2}, "LDA": {"the residual resistivity, in µΩ·cm": 15.8, "the same from each cell alone, µΩ·cm": [15.7, 15.9, 15.9], "the same from η of 0.2 to 0.6 eV, µΩ·cm": 16.4, "the same for the perfect crystal, which should give zero, µΩ·cm": 0.3, "states at the Fermi level, per eV and atom": 1.2, "the perfect crystal's states there": 1.2}}, "the methods' range, as % of their mean": 3, "the resistivity over the number of defects for each 100 of all the sites, µΩ·cm": {"r²SCAN": 2.8, "PBEsol": 2.8, "LDA": 2.7}, "each element's rough share of the states at the Fermi level within the atoms' spheres, in r²SCAN, %": {"Rh": 98, "Ti": 2}, "the relaxed cells, in PBEsol": {"density, g/cm³": 12.2, "the perfect crystal's density, g/cm³": 12.7, "swelling over the perfect crystal with as many sites, % by volume (unsure by 0.5 points or more)": 0.5, "the largest principal strain of any cell against the perfect crystal, at equal volumes, % (unsure by up to 2 points)": 0.1, "rms move of the atoms from their sites, Å": 0.03, "shortest and typical distance from an atom of the first element to the nearest of the second, Å": {"Ti–Ti": [2.86, 3.44], "Ti–Rh": [2.54, 2.61], "Rh–Rh": [2.61, 2.65]}}, "the first cell": {"vectors, Å": [[3.785, -9.448, 9.463], [3.771, -7.556, -11.347], [13.236, 5.673, 0.009]], "atoms, Å": [["Ti", 17.03, -11.34, -1.87], ["Ti", 9.46, -7.55, -5.66], ["Ti", 11.28, -11.27, -0.11], ["Ti", 15.13, -7.54, 0.0], ["Ti", 13.35, -11.28, 1.97], ["Ti", 7.5, -3.89, -7.5], ["Ti", 5.65, -9.45, -3.77], ["Ti", 15.12, 0.0, -3.76], ["Ti", 15.11, 0.01, -0.01], ["Ti", 7.57, -1.89, -1.88], ["Ti", 7.49, -3.78, 3.71], ["Ti", 9.51, -3.78, 5.75], ["Rh", 17.0, -3.78, -9.45], ["Rh", 17.01, -5.67, -7.56], ["Rh", 17.03, -7.52, -5.68], ["Rh", 15.14, -11.35, -3.79], ["Rh", 17.01, -9.44, -3.76], ["Rh", 18.91, -7.55, -3.78], ["Rh", 15.13, -13.22, -1.88], ["Rh", 18.89, -9.45, -1.87], ["Rh", 11.34, -5.66, -9.43], ["Rh", 13.22, -3.77, -9.45], ["Rh", 15.11, -1.89, -9.45], ["Rh", 9.44, -9.44, -7.6], ["Rh", 11.34, -7.59, -7.56], ["Rh", 13.24, -5.7, -7.54], ["Rh", 15.1, -3.8, -7.59], ["Rh", 9.46, -11.32, -5.67], ["Rh", 11.35, -9.48, -5.67], ["Rh", 13.22, -7.57, -5.67], ["Rh", 15.12, -5.66, -5.65], ["Rh", 17.02, -3.78, -5.66], ["Rh", 9.46, -13.24, -3.78], ["Rh", 11.35, -11.33, -3.77], ["Rh", 13.23, -9.44, -3.77], ["Rh", 15.11, -7.57, -3.76], ["Rh", 17.02, -5.66, -3.76], ["Rh", 9.44, -15.11, -1.88], ["Rh", 11.34, -13.23, -1.87], ["Rh", 13.23, -11.34, -1.88], ["Rh", 15.12, -9.43, -1.89], ["Rh", 17.01, -7.57, -1.87], ["Rh", 15.11, -11.31, 0.0], ["Rh", 17.02, -9.43, 0.03], ["Rh", 18.91, -7.57, 0.03], ["Rh", 5.63, -7.56, -9.47], ["Rh", 7.55, -5.65, -9.45], ["Rh", 9.37, -3.69, -9.39], ["Rh", 5.67, -9.43, -7.55], ["Rh", 7.55, -7.52, -7.55], ["Rh", 9.46, -5.66, -7.57], ["Rh", 11.33, -3.78, -7.56], ["Rh", 13.21, -1.88, -7.56], ["Rh", 15.12, 0.0, -7.54], ["Rh", 5.66, -11.34, -5.67], ["Rh", 7.56, -9.45, -5.68], ["Rh", 11.33, -5.67, -5.68], ["Rh", 13.25, -3.77, -5.67], ["Rh", 15.11, -1.88, -5.66], ["Rh", 7.52, -11.32, -3.79], ["Rh", 9.43, -9.44, -3.8], ["Rh", 11.31, -7.53, -3.82], ["Rh", 13.23, -5.67, -3.78], ["Rh", 15.13, -3.77, -3.79], ["Rh", 7.55, -13.21, -1.9], ["Rh", 9.42, -11.35, -1.86], ["Rh", 11.34, -9.43, -1.9], ["Rh", 13.25, -7.51, -1.86], ["Rh", 15.14, -5.66, -1.87], ["Rh", 17.01, -3.77, -1.87], ["Rh", 7.53, -15.13, 0.01], ["Rh", 9.46, -13.21, 0.01], ["Rh", 13.23, -9.44, 0.0], ["Rh", 17.02, -5.67, 0.01], ["Rh", 15.13, -9.42, 1.9], ["Rh", 17.04, -7.52, 1.92], ["Rh", 3.77, -7.58, -7.54], ["Rh", 5.67, -5.65, -7.59], ["Rh", 5.67, -7.58, -5.67], ["Rh", 7.54, -5.7, -5.66], ["Rh", 9.44, -3.79, -5.68], ["Rh", 11.36, -1.9, -5.66], ["Rh", 13.24, 0.01, -5.65], ["Rh", 7.55, -7.57, -3.75], ["Rh", 9.45, -5.67, -3.77], ["Rh", 11.34, -3.8, -3.76], ["Rh", 13.26, -1.88, -3.75], ["Rh", 5.67, -11.33, -1.89], ["Rh", 7.55, -9.44, -1.9], ["Rh", 9.45, -7.55, -1.9], ["Rh", 11.36, -5.69, -1.89], ["Rh", 13.23, -3.78, -1.88], ["Rh", 15.12, -1.89, -1.87], ["Rh", 7.57, -11.33, 0.01], ["Rh", 9.47, -9.44, 0.02], ["Rh", 11.35, -7.56, 0.02], ["Rh", 13.24, -5.68, 0.02], ["Rh", 15.11, -3.79, 0.04], ["Rh", 7.57, -13.23, 1.9], ["Rh", 9.49, -11.35, 1.89], ["Rh", 11.37, -9.49, 1.89], ["Rh", 13.24, -7.57, 1.9], ["Rh", 15.13, -5.68, 1.9], ["Rh", 17.02, -3.78, 1.9], ["Rh", 13.24, -9.44, 3.8], ["Rh", 15.13, -7.55, 3.79], ["Rh", 17.02, -5.67, 3.8], ["Rh", 3.78, -5.67, -5.66], ["Rh", 5.65, -3.76, -5.67], ["Rh", 7.58, -1.9, -5.7], ["Rh", 3.77, -7.56, -3.78], ["Rh", 5.67, -5.67, -3.79], ["Rh", 7.55, -3.77, -3.79], ["Rh", 9.44, -1.89, -3.78], ["Rh", 11.34, 0.0, -3.79], ["Rh", 13.24, 1.89, -3.77], ["Rh", 5.64, -7.56, -1.87], ["Rh", 7.55, -5.66, -1.89], ["Rh", 9.44, -3.76, -1.88], ["Rh", 11.34, -1.88, -1.89], ["Rh", 13.23, 0.01, -1.88], ["Rh", 5.7, -9.45, 0.0], ["Rh", 7.54, -7.55, -0.02], ["Rh", 9.45, -5.67, 0.0], ["Rh", 11.33, -3.78, -0.01], ["Rh", 13.23, -1.89, 0.01], ["Rh", 5.69, -11.32, 1.88], ["Rh", 7.56, -9.42, 1.9], ["Rh", 9.45, -7.55, 1.89], ["Rh", 11.34, -5.67, 1.91], ["Rh", 13.24, -3.78, 1.89], ["Rh", 15.12, -1.88, 1.89], ["Rh", 7.55, -11.33, 3.79], ["Rh", 9.47, -9.45, 3.79], ["Rh", 11.34, -7.54, 3.8], ["Rh", 13.23, -5.67, 3.8], ["Rh", 15.12, -3.77, 3.83], ["Rh", 13.26, -7.57, 5.69], ["Rh", 15.11, -5.64, 5.69], ["Rh", 17.04, -3.77, 5.67], ["Rh", 1.91, -3.78, -5.64], ["Rh", 3.76, -3.79, -3.76], ["Rh", 5.67, -1.87, -3.75], ["Rh", 7.56, 0.01, -3.76], ["Rh", 3.75, -5.69, -1.88], ["Rh", 5.67, -3.78, -1.89], ["Rh", 9.46, 0.01, -1.89], ["Rh", 11.37, 1.92, -1.88], ["Rh", 13.23, 3.78, -1.88], ["Rh", 3.78, -7.56, 0.0], ["Rh", 5.67, -5.65, 0.03], ["Rh", 7.56, -3.77, 0.01], ["Rh", 9.46, -1.89, 0.0], ["Rh", 11.34, 0.0, 0.03], ["Rh", 13.26, 1.87, 0.01], ["Rh", 5.67, -7.56, 1.9], ["Rh", 7.56, -5.68, 1.92], ["Rh", 9.45, -3.78, 1.91], ["Rh", 11.35, -1.89, 1.92], ["Rh", 13.24, 0.0, 1.89], ["Rh", 5.67, -9.45, 3.78], ["Rh", 7.57, -7.54, 3.8], ["Rh", 9.44, -5.63, 3.81], ["Rh", 11.34, -3.77, 3.79], ["Rh", 13.22, -1.88, 3.79], ["Rh", 15.14, -0.01, 3.76], ["Rh", 5.68, -11.32, 5.66], ["Rh", 7.57, -9.43, 5.68], ["Rh", 9.46, -7.54, 5.68], ["Rh", 11.34, -5.67, 5.68], ["Rh", 13.22, -3.77, 5.69], ["Rh", 15.12, -1.88, 5.68], ["Rh", 11.35, -7.56, 7.58], ["Rh", 13.24, -5.67, 7.59], ["Rh", 15.12, -3.76, 7.59], ["Rh", 1.89, -3.78, -1.89], ["Rh", 3.79, -1.89, -1.89], ["Rh", 5.67, 0.01, -1.89], ["Rh", 3.75, -3.79, -0.02], ["Rh", 5.69, -1.87, -0.01], ["Rh", 7.56, 0.02, -0.02], ["Rh", 9.45, 1.91, 0.0], ["Rh", 11.32, 3.81, 0.0], ["Rh", 3.78, -5.67, 1.87], ["Rh", 5.67, -3.8, 1.87], ["Rh", 7.57, -1.89, 1.89], ["Rh", 9.47, 0.01, 1.87], ["Rh", 11.35, 1.89, 1.89], ["Rh", 3.76, -7.57, 3.77], ["Rh", 5.68, -5.66, 3.81], ["Rh", 9.44, -1.92, 3.8], ["Rh", 11.34, 0.02, 3.81], ["Rh", 5.66, -7.57, 5.67], ["Rh", 7.57, -5.63, 5.67], ["Rh", 11.35, -1.89, 5.69], ["Rh", 5.67, -9.46, 7.57], ["Rh", 7.55, -7.56, 7.57], ["Rh", 9.45, -5.68, 7.58], ["Rh", 1.89, -1.88, 0.01], ["Rh", 3.78, -0.01, -0.01], ["Rh", 5.65, 1.87, 0.03], ["Rh", 1.9, -3.78, 1.89], ["Rh", 3.76, -1.88, 1.91], ["Rh", 5.67, 0.0, 1.89], ["Rh", 3.79, -3.78, 3.78], ["Rh", 3.78, -5.67, 5.67], ["Rh", 3.79, -7.55, 7.57], ["Rh", 20.79, -11.33, -1.88]]}, "run_times": ["relaxations with the learned potential PET-MAD, and not DFT, 4 runs (208 atoms): 36 to 39 s each on 4 vCPUs (AMD EPYC).", "PBEsol relaxation, in VASP, 4 runs (208 atoms): 1,520 to 3,683 s each on 32 vCPUs (AMD EPYC, Intel Xeon).", "r²SCAN single point with optical matrix elements, in VASP, 6 runs (208 atoms): 2,583 to 9,010 s each on 32 vCPUs (AMD EPYC, Intel Xeon).", "PBEsol single point with optical matrix elements, in VASP, 6 runs (208 atoms): 1,540 to 5,425 s each on 32 vCPUs (AMD EPYC, Intel Xeon).", "LDA single point with optical matrix elements, in VASP, 6 runs (208 atoms): 1,987 to 6,519 s each on 32 vCPUs (AMD EPYC, Intel Xeon)."]}